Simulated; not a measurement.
{"formula": "LiSbF6", "space_group": "R-3", "property": "point defect", "of": {"defect": "Ni on Li's site"}, "method": {"name": "r²SCAN supercell at one k-point, searched from several starting structures in PBEsol, corrected for its size, and set against HSE06's band edges", "program": "VASP 6.6.1, with our DFT code for the band edges and the permittivity, and pydefect 0.10.1 for the correction", "known_error": "Twenty-nine levels of Ti to Cu, nearly all in tetrahedral semiconductors, were 0.2 eV from measured ones on average, but both in gaps of over 3.5 eV were 0.8 too high; formation energies were 0.5 eV off for Schottky and Frenkel pairs, nearly all in halides, and a like calculation of neutral oxygen vacancies was 0.8 eV off."}, "notes": ["Charges from +3 to −3 were calculated, in a supercell of 64 atoms whose images lie 10.2 Å apart. There, at one mean-value k-point, away from Γ, VASP relaxed 36 defect structures with PBEsol, and then, with r²SCAN, the best at each charge that the defect held. A relaxation stops, often at its first step in the second functional, once it is predicted to gain under 4 meV more in the first or 8 meV in the second, and that gain is counted. One that runs out of steps may have up to 50 meV left. The size correction (after Kumagai and Oba) uses a static permittivity of 4.7 to 5.2 by axis.", "Only the nearest neighbours are listed, so longer bonds may be left out.", "The remaining notes are on the crystal's structure and ground state.", "The gap of a halide in r²SCAN is typically 25 to 35% too narrow, by our tests."], "caution": "Some of these results are doubtful; see the notes after them.", "structure": {"cell": {"a": 5.09, "c": 13.609}, "sites": [["Li", "3a", 0, 0, 0], ["Sb", "3b", 0, 0, 0.5], ["F", "18f", 0.0113, 0.3856, 0.2471]], "relaxed_in": "r²SCAN", "starting_structure": "a calculated one from the Materials Project"}, "values": {"stable_charges": null, "transition_levels": null, "formation_energy_with_fermi_level_at_valence_band_top_eV": null, "formation_energy_with_fermi_level_in_mid_gap_eV": null}, "ground_state": {"method": "r²SCAN", "program": "our DFT code", "energy_above_hull_meV_per_atom": 0, "magnetic_order": "none"}, "notes_on_the_results": {"notes": ["The band edges are HSE06's, by our DFT code, 7.8 eV apart. Aligned by the mean electrostatic potential, HSE06's valence-band top lies 1.16 eV below r²SCAN's, and its conduction-band bottom 0.48 eV above r²SCAN's, whose gap is 6.12 eV with the supercell's settings. These values leave out spin–orbit coupling, which hardly changes the ground state's gap. Unless it is said below, a deep level stays put while those edges move, so its depth changes by that edge's shift.", "The defect's levels aren't settled, since at a charge of +3 a run didn't finish or didn't settle.", "The study goes on without counting those runs of the defect, so none of the numbers below is settled. That leaves no calculated state at a charge of +3, though one there may be stable. It may lie far lower, so any formation energy below may be far too high, and any charge beyond those that were calculated is a guess. As the Fermi level rises through the gap, the defect's charge goes from +2 to +1, then 0, then −1, then −2. (+2/+1) lies 0.85 eV above the valence-band top and 6.91 eV below the conduction-band bottom. (+1/0) lies 6.61 eV above the valence-band top and 1.15 eV below the conduction-band bottom. (0/−1) lies 7.31 eV above the valence-band top and 0.45 eV below the conduction-band bottom. (−1/−2) lies 7.37 eV above the valence-band top and 0.39 eV below the conduction-band bottom.", "At a charge of +1, with two unpaired electrons and 90% of the atoms' spin on one Ni, it has 6 F at 1.99 Å, where Li had 6 F at 2.01 Å. At a charge of 0, with one unpaired electron and 74% of the atoms' spin on one Ni, it has 6 F at 2.02 to 2.05 Å, where Li had 6 F at 2.01 Å. At a charge of +2, with three unpaired electrons and 74% of the atoms' spin on one Ni, it has 6 F at 1.93 Å, where Li had 6 F at 2.01 Å. At a charge of −1, with four unpaired electrons and 47% of the atoms' spin on one Ni, it has 6 F at 1.91 to 2.04 Å, where Li had 6 F at 2.01 Å. At a charge of −2, with three unpaired electrons and 61% of the atoms' spin on one Ni, it has 6 F at 1.84 to 2.08 Å, where Li had 6 F at 2.01 Å.", "Formation energy, not settled: −0.79 eV with the Fermi level in mid-gap (−5.52 eV at the valence-band top and 1.10 eV at the conduction-band bottom), under the conditions of growth that favour the defect most, with chemical potentials, counted from the elements at 0 K, of −1.99 eV for Ni and −4.77 eV for Li, in equilibrium with solid NiF₂ from the Materials Project, solid Sb₂F₇ from the Materials Project and solid NiSb₂F₁₂ (structure by analogy). Where the energy is below zero, the defect would form until it had moved the Fermi level.", "At a charge of 0 the defect can capture a hole from the valence-band top, which frees 6.61 eV. Its luminescence isn't settled, since its levels aren't, so these numbers are only for information. The atoms then move, by 1.3 amu^½ Å in mass-weighted distance, and give 0.63 eV to phonons, so the emission peaks at 5.98 eV. Of that relaxation, 0.47 eV is the correction for the cell's size, mostly for the ions' polarisation beyond it. The motion and its forces are only those within the cell. By the forces that set off that motion, the phonons' mean energy is 70 meV, and so the Huang–Rhys factor is 9.0. That makes the band 0.49 eV wide at half its height in the cold, and 0.53 eV at 300 K. The two states' parabolas cross 14.2 eV up, which is the classical barrier to capture without light. Any error in HSE06's gap passes into these energies.", "At a charge of +3 at least one starting structure didn't settle, or rearranged the whole cell, and is left out. Where Ni has a partly filled d or f shell, its levels are less sure, since r²SCAN misplaces such a shell.", "The remaining notes are on the crystal's structure and ground state.", "Learned potentials relaxed some other structures of this formula and put them higher, and DFT didn't calculate them, so one may still be lower."]}, "run_times": {"this_property": ["Our DFT code, r²SCAN single point (8 atoms, 98 k-points): 5 s on 4 vCPUs (AMD EPYC).", "Our DFT code, HSE06 single point with band energies (8 atoms, 4×4×4 k-mesh, bands at 1 k-point): 11 s on 16 vCPUs (AMD EPYC).", "Our DFT code, r²SCAN single point with band energies (8 atoms, 6×6×6 k-mesh, bands at 4 k-points): 4 s on 4 vCPUs (AMD EPYC).", "Our DFT code, r²SCAN DFPT Γ-point phonons, permittivity and Born charges with their ground state (8 atoms, 98 k-points, further k-points of its own for the field's response): 11 s on 16 vCPUs (AMD EPYC).", "pydefect, finite-size charge corrections, 41 runs: 2 to 3 s each on 4 vCPUs, summing to 89 s.", "Its runs, timed or not, include those on the perfect crystal, and any on an element, but not those behind its hull of competing phases."]}}